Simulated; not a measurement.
{"formula": "CsSCN", "space_group": "Pnma", "property": "the elastic constants, and the bulk, shear and Young's moduli, in HSE06", "method": {"name": "small strains in HSE06, starting from the crystal as relaxed in HSE06", "program": "dft", "run_in": "HSE06", "as_run": ["The DFT code strained the relaxed crystal in HSE06. Its stresses are corrected for a coarse k-mesh by runs of r²SCAN."], "by_quantity": ["elastic constant C₁₁, elastic constant C₁₂, elastic constant C₁₃, elastic constant C₃₃, elastic constant C₄₄, elastic constant C₆₆: HSE06; from a calculation that gave no moduli"], "in_general": "The crystal is relaxed in HSE06, with D3 dispersion if its ground state is in HSE06+D3 or has layers, chains or molecules, and strained slightly along each independent direction, in its magnetic order. Each cell's atoms are relaxed on a coarse k-mesh, and r²SCAN's change of stress on a fine one corrects for that, except in magnetic, correlated or nearly gapless insulators. The moduli are Hill's means at 0 K. The DFT code relaxes the crystal and each strained cell's atoms, and gives the stresses. Our own scripts combine them and fit the constants."}, "notes": ["The DFT code strained the relaxed crystal in HSE06. Its stresses are corrected for a coarse k-mesh by runs of r²SCAN."], "caution": "Some of these results are doubtful; see the notes after them.", "values": {"bulk_modulus_in_HSE06_in_GPa": null, "shear_modulus_in_HSE06_in_GPa": null, "Young's_modulus_in_HSE06_in_GPa": null}, "structure": {"cell": {"a": 8.174, "b": 6.513, "c": 8.445}, "sites": [["Cs", "4c", 0.1824, 0.25, 0.1012], ["C", "4c", 0.1834, 0.25, 0.5558], ["N", "4c", 0.2939, 0.25, 0.4672], ["S", "4c", 0.0315, 0.25, 0.6818]], "relaxed_in": "HSE06", "starting_structure": "a calculated one from the Materials Project"}, "notes_on_the_results": {"notes": ["Elastic constants in GPa (atoms relaxed under strains of about 1%, x along a and y in the plane of a and b): C₁₁ = 17.7, C₁₂ = 4.2, C₁₃ = 11.0, C₂₂ = 12.6, C₂₃ = 1.8, C₃₃ = 20.9, C₄₄ = 0.4, C₅₅ = 6.5, C₆₆ = 1.8.", "Hill's mean would give a bulk modulus of 8.9 GPa and a shear modulus of 2.7 GPa. Those may be far off, and don't count as results, since the strain ε₄ costs too little to tell whether the crystal is mechanically stable."]}, "run_times": {"this_calculation": ["r²SCAN relaxation in a fixed cell for the elastic constants, 7 runs (16 atoms, 54 k-points): from 8 s (4 steps) to 32 s (5 steps) on 16 vCPUs, summing to 1.7 min.", "HSE06 relaxation in a fixed cell for the elastic constants, 6 runs (16 atoms, 8 k-points): from 11 s to 51 s (both of those: 4 steps) on 16 vCPUs, summing to 1.9 min.", "r²SCAN single point for the elastic constants, 12 runs (16 atoms): from 7 s (8 k-points) to 21 s (54 k-points) on 4 vCPUs (Intel Xeon), summing to 2.5 min.", "Together these used 68 vCPU-minutes."]}}